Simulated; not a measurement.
{"formula": "C20H22Br2N2O2", "space_group": "P-1", "property": "effective masses", "method": {"name": "r²SCAN+rVV10 without spin–orbit coupling or phonons, as the bare bands' conductivity masses, averaged over each edge's carriers at 300 K", "program": "The DFT code and BoltzTraP2 26.3.1"}, "notes": ["A carrier's mass is the harmonic mean over directions.", "The distance to the next band is the least at one k-point, among the states within 0.1 eV of the edge.", "Values are capped at 50 mₑ. A heavier mass is only rough, and the interpolation's noise can make it far too light.", "Coordinates of k are in the reciprocal axes of the conventional cell.", "The remaining notes are on the crystal's structure and ground state.", "In a crystal of molecules, the gap in r²SCAN+rVV10 was typically 35 to 45% narrower than by G₀W₀ in our tests."], "caution": "Some of these results are doubtful; see the notes after them.", "structure": {"cell": {"a": 7.362, "b": 8.013, "c": 9.119, "alpha": 109.45, "beta": 106.61, "gamma": 99.13}, "sites": [["C", "2i", 0.0676, 0.0251, 0.4562], ["C", "2i", 0.0949, 0.1778, 0.8401], ["C", "2i", 0.1089, 0.869, 0.7477], ["C", "2i", 0.1958, 0.2102, 1.0018], ["C", "2i", 0.2156, 0.8937, 0.9109], ["C", "2i", 0.2587, 0.0686, 0.0433], ["C", "2i", 0.2785, 0.7482, 0.9447], ["C", "2i", 0.3616, 0.0925, 0.2083], ["C", "2i", 0.3796, 0.7761, 0.1065], ["C", "2i", 0.4196, 0.9481, 0.238], ["H", "2i", 0.0394, 0.2786, 0.7993], ["H", "2i", 0.0688, 0.7384, 0.6423], ["H", "2i", 0.1553, 0.1694, 0.5218], ["H", "2i", 0.165, 0.9356, 0.4476], ["H", "2i", 0.2243, 0.3445, 0.0993], ["H", "2i", 0.2487, 0.6178, 0.8423], ["H", "2i", 0.3185, 0.4808, 0.589], ["H", "2i", 0.3965, 0.2253, 0.3098], ["H", "2i", 0.4314, 0.6671, 0.1344], ["H", "2i", 0.4996, 0.9669, 0.365], ["H", "2i", 0.5003, 0.4147, 0.6448], ["O", "2i", 0.3776, 0.4244, 0.6637], ["N", "2i", 0.051, 0.0065, 0.7157], ["Br", "2i", 0.2005, 0.5918, 0.387]], "relaxed_in": "r²SCAN+rVV10", "starting_structure": "a measured one from the Crystallography Open Database"}, "values": {"electron_mass_mₑ": 2.0, "electron_masses_by_direction_mₑ": {"at 9° from [101]": 0.86, "at 20° from a": 3.2, "at 2° from the normal to the ac plane": "over 50"}, "electron_density_of_states_mass_mₑ": 4.0, "effective_density_of_conduction_states_at_300_K_per_cm3": 2e+20, "conduction_bottom_at": "zone-boundary point k = (0.5, −0.5, 0)", "distance_to_the_next_conduction_band_eV": 0.45, "hole_mass_mₑ": 10, "hole_masses_by_direction_mₑ": {"at 13° from [111]": 6.0, "at 16° from [1−10]": 12, "at 11° from [11−1]": 20}, "hole_density_of_states_mass_mₑ": 10, "effective_density_of_valence_states_at_300_K_per_cm3": 8.3e+20, "valence_top_at": "zone-boundary point k = (0, 0.5, 0)", "distance_to_the_next_valence_band_eV": 0.0}, "ground_state": {"method": "r²SCAN+rVV10", "program": "dft", "energy_above_hull_meV_per_atom": 168, "magnetic_order": "none"}, "notes_on_the_results": {"notes": ["Electrons, whose edge lies at the zone-boundary point k = (0.5, −0.5, 0): 0.86 mₑ at 9° from [101], 3.20 at 20° from a and 91 at 2° from the normal to the ac plane, with a harmonic mean of 2.01. Their density-of-states mass, with all bands and valleys, is 3.97 mₑ. At the edge's own wavevector, the next band lies 0.73 eV higher. Among the states within 0.1 eV of the edge, that vertical distance falls to about 0.45 eV."], "on_the_method": {"known_error": "We have no test on crystals of molecules or on bands as narrow as its holes', whose masses depend strongly on the functional, and whose real carriers often hop as small polarons."}}, "run_times": {"this_property": ["r²SCAN+rVV10 single point with band energies, 5 runs (48 atoms, 3×3×3 k-mesh): from 14 s (bands at 76 k-points) to 38 s (bands at 320 k-points) on 16 vCPUs (AMD EPYC), summing to 2.1 min.", "BoltzTraP2, band interpolation and Boltzmann transport (48 atoms, 9 bands, 612 irreducible k-points): 8 s on 4 vCPUs (AMD EPYC).", "Together these used 34 vCPU-minutes."]}}